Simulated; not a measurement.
{"formula": "TlMnCrSe3", "space_group": "P2_1/m", "property": "orbital make-up of the electronic states", "method": {"name": "r²SCAN, with Löwdin's projections of the states", "program": "our DFT code", "known_error": "In our tests on 61 crystals, our DFT code and VASP agreed within 0.05 eV on a centre and 1 point on a share nine times in ten, but another choice of orbitals often changes a share by 10 to 60% of itself, and typically moves a centre by 0.1 eV, or by 0.3 for an early metal's d and 0.7 for a metal's p."}, "notes": ["Our DFT code projects the states on free atoms' orbitals, made orthogonal by Löwdin's method, and our own script averages over energy, so counts and shares are approximate.", "A shell's centre is the mean energy of the middle 80% of its filled states, over all its element's atoms, and its marks are the means around their 10% and 90% points. Its count includes its share of the bonds, so a formally empty shell has one too.", "Energies are from the valence-band top, and states are counted down to −12 eV, or −17 for Tl 6s, Tl 6p, Cr 3d and Se 4p. A shell may have gaps between its marks, so its centre is a mean and needn't be a level. Weight in a distant band can pull a mark far out, and the centre too.", "The shares of the highest filled and the lowest empty state are means over any states that are degenerate with them. Those within 0.3 eV can differ, since a flatter band nearby can outweigh that state.", "The rest of the states lies in shells that aren't named, such as most elements' outer s, or in no orbital, as between the atoms. Most metals' empty p shells aren't projected on, so their neighbours' counts and shares take in part of that weight.", "These states are calculated without spin–orbit coupling, which would split Se 4p and Tl 6p.", "The remaining notes are on the crystal's structure and ground state.", "r²SCAN can choose the wrong magnetic order, or give one to a crystal that really has none."], "caution": "The crystal's structure or ground state is in some doubt; see the notes after the results.", "values": {"filled_shells": {"Tl 6s": {"electrons_per_atom": 1.9, "centre_eV": -5.09, "lower_mark_eV": -6.4, "upper_mark_eV": -2.0}, "Tl 6p": {"electrons_per_atom": 0.9, "centre_eV": null, "lower_mark_eV": null, "upper_mark_eV": -1.3}, "Mn 3d": {"electrons_per_atom": 5.4, "centre_eV": -3.02, "lower_mark_eV": -4.5, "upper_mark_eV": -1.1}, "Cr 3d": {"electrons_per_atom": 4.7, "centre_eV": -2.28, "lower_mark_eV": -4.5, "upper_mark_eV": -1.2}, "Se 4p": {"electrons_per_atom": 4.7, "centre_eV": -2.95, "lower_mark_eV": -5.1, "upper_mark_eV": -1.0}}, "shares_within_0.3_eV_of_the_valence_band_top_percent": {"Se 4p": 70, "Mn 3d": 16, "Tl 6s": 6, "Cr 3d": 4, "Tl 6p": 2, "the rest": 3}, "shares_within_0.3_eV_of_the_conduction_band_bottom_percent": {"Cr 3d": 46, "Se 4p": 19, "Tl 6p": 17, "Mn 3d": 7, "Tl 6s": 1, "the rest": 10}, "shares_of_the_highest_filled_state_percent": {"Se 4p": 67, "Tl 6s": 13, "Cr 3d": 8, "Mn 3d": 4, "Tl 6p": 4, "the rest": 4}, "shares_of_the_lowest_empty_state_percent": {"Cr 3d": 52, "Tl 6p": 22, "Se 4p": 9, "Mn 3d": 4, "the rest": 12}}, "structure": {"cell": {"a": 8.352, "b": 3.862, "c": 9.792, "beta": 111.62}, "sites": [["Tl", "2e", 0.2684, 0.25, 0.2569], ["Mn", "2e", 0.4265, 0.25, 0.8858], ["Cr", "2e", 0.8244, 0.25, 0.3591], ["Se", "2e", 0.3789, 0.25, 0.6245], ["Se", "2e", 0.7345, 0.25, 0.0632], ["Se", "2e", 0.9699, 0.25, 0.6324]], "relaxed_in": "r²SCAN", "starting_structure": "a calculated one from the Open Quantum Materials Database"}, "ground_state": {"method": "r²SCAN", "program": "our DFT code", "energy_above_hull_meV_per_atom": 18, "magnetic_order": "antiferromagnetic"}, "notes_on_the_results": {"notes": ["Part of Tl 6p lies far down, among the s bands, which pull its lower mark down to −13.2 eV, and can pull its centre too, which comes out at −4.90 eV, so neither is given as a value.", "The remaining notes are on the crystal's structure and ground state.", "Without a U, the gap in r²SCAN of a compound with moments on an open d shell can be several times too narrow."]}, "run_times": {"this_property": ["Our DFT code, r²SCAN single point with density of states (24 atoms, 96 k-points, 294-point k-mesh for the density of states, spin-polarised): 5.6 min on 16 vCPUs (Intel Xeon)."]}}